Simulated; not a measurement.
{"formula": "CeNiC2", "space_group": "Amm2", "property": "surface energy and work function", "of": {"face": "(1 0 0)", "terminations": ["Ce, with NiC2 at 1.93 Å beneath it as cut", "NiC2, with Ce at 1.94 Å beneath it as cut"]}, "method": {"name": "r²SCAN on a slab", "program": "dft"}, "notes": ["The cut breaks 29.4 Ce–C (2.73 to 2.78 Å) and 22.0 Ce–Ni (3.04 to 3.07 Å) bonds per nm², for the two new faces together.", "The slab's two sides differ, so its energy and stress are their means, and any pair of numbers is in the order of the terminations.", "The slab is bare and stoichiometric. A learned potential (PET-OMat) chose its cut and starting positions, from which r²SCAN relaxed it, with its middle held.", "The remaining notes are on the crystal's structure and ground state.", "r²SCAN leaves the 4f electron of trivalent Ce at the Fermi level, which can make an insulator a metal. A partly filled 4f shell has several states in r²SCAN, and a calculation can end in one that is up to 0.1 eV per atom above the lowest.", "r²SCAN can give a metal moments that are too large, or that the real one lacks, and can choose the wrong order."], "caution": "Some of these results are doubtful; see the notes after them.", "structure": {"cell": {"a": 3.87, "b": 4.506, "c": 6.047}, "sites": [["Ce", "2a", 0, 0, 0], ["Ni", "2b", 0.5, 0, 0.3943], ["C", "4e", 0.5, 0.1524, 0.7036]], "relaxed_in": "r²SCAN", "starting_structure": "a calculated one from the Materials Project", "slab": {"atoms": 24, "thickness_A": 11.6, "surface_cell": {"a": 4.51, "b": 6.05, "gamma": 90.0}}}, "values": {"mean_surface_energy_J_per_m2": null, "work_function_eV": null}, "ground_state": {"method": "r²SCAN", "program": "dft", "energy_above_hull_meV_per_atom": 0, "magnetic_order": "antiferromagnetic", "kind_of_order_is_decided_in_this_method": false}, "notes_on_the_results": {"notes": ["Those differ slightly, which adds to the error of any difference between the runs, and can by itself fail a check.", "The slab, or the cell that it's set against, may not have kept the crystal's state of spins and orbitals. So its figures are unreliable, and none is given as a value.", "The remaining notes are on the crystal's structure and ground state.", "Learned potentials relaxed some other structures of this formula and put them higher, and DFT didn't calculate them, so one may still be lower.", "The magnetic order is undecided, since the states that were compared may fill their orbitals differently."], "on_the_method": {"known_error": "None applies, since it gives no value."}}, "run_times": {"this_property": ["The learned potential PET-OMat, first guess at the structure, which DFT may not use (8 atoms): 17 s on 4 vCPUs (Intel Xeon).", "The learned potential PET-OMat, screening and relaxations of candidate slabs, 3 runs (at most 96 atoms): from 64 s (1 face) to 4.0 min (12 faces) on 16 vCPUs, summing to 6.5 min.", "r²SCAN relaxation in a fixed cell, 2 runs (spin-polarised, cell with vacuum, 7 steps): 2.7 min (32 atoms, 35 k-points) and 20 min (48 atoms, 24 k-points) on 16 vCPUs.", "r²SCAN single point, 3 runs (spin-polarised): from 6 s (8 atoms, 1,836 k-points) to 23 s (32 atoms, 80 k-points, cell with vacuum) on one H100 GPU, summing to 35 s.", "r²SCAN single point, 5 runs (spin-polarised): from 26 s (8 atoms, 1,800 k-points) to 11 min (48 atoms, 54 k-points, cell with vacuum) on 16 vCPUs, summing to 20 min.", "r²SCAN relaxation in a fixed cell, with its SCF unconverged, 4 runs (spin-polarised, cell with vacuum): from 3.8 min (24 atoms, 49 k-points) to 21 min (48 atoms, 25 k-points) on 16 vCPUs, summing to 46 min.", "r²SCAN relaxation in a fixed cell, 4 runs (spin-polarised, cell with vacuum): from 22 min (24 atoms, 49 k-points, 7 steps) to 2.9 h (48 atoms, 24 k-points, 7 steps) on 32 vCPUs (Intel Xeon), summing to 6.2 h.", "r²SCAN single point, 2 runs (24 atoms, spin-polarised, cell with vacuum): 34 min (108 k-points) and 94 min (100 k-points) on 16 vCPUs.", "r²SCAN single point, 2 runs (48 atoms, spin-polarised, cell with vacuum): 73 min (56 k-points) and 2.3 h (60 k-points) on 32 vCPUs.", "r²SCAN single point, with its SCF unconverged, 2 runs (48 atoms, spin-polarised, cell with vacuum): 1.8 h (56 k-points) and 2.1 h (60 k-points) on 16 vCPUs (Intel Xeon).", "Together these used 433 vCPU-hours and 35 s of an H100.", "These runs were for 6 cuts of its faces together."]}}